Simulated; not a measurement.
{"formula": "KZnVCl6", "space_group": "C2/c", "property": "electric field gradients and quadrupole couplings", "method": {"name": "r²SCAN+U+rVV10 (U = 1 eV on V)", "program": "dft", "known_error": "In our tests on 74 crystals, none a known magnet or with a U, 83 quadrupole couplings lay typically 10% from the measured ones, but small ones can be far off, and in four salts with nearly degenerate d orbitals Fe's Mössbauer splittings were mostly 1.6 to 3 times too large."}, "notes": ["The gradients are for atoms at rest. Vzz is the tensor's principal value of largest size. A coupling is the size of eQVzz/h, for the isotope's tabulated quadrupole moment Q (Stone, IAEA, INDC(NDS)-0833, 2021). A site's number counts its element's sites in the structure's order.", "The gradients are those of the magnetic state, whose order, uneven filling of the orbitals or slight distortion can give a site a gradient or an asymmetry that the structure's symmetry forbids. Where it makes a site's atoms differ, the largest is given. An NQR line leaves out the hyperfine field of that order, which would split it.", "The remaining notes are on the crystal's structure and ground state.", "In our tests on five chlorides and bromides, the gap in r²SCAN with a U was up to 1.5 eV too narrow.", "r²SCAN+U+rVV10 can choose the wrong magnetic order, or give one to a crystal that really has none.", "With a U, an order of the d orbitals can distort a crystal far more than it really does."], "caution": "Some of these results are doubtful; see the notes after them.", "structure": {"cell": {"a": 6.306, "b": 10.852, "c": 13.528, "beta": 90.72}, "sites": [["K", "4a", 0, 0, 0], ["Zn", "4e", 0, 0.3319, 0.25], ["V", "4e", 0, 0.6678, 0.25], ["Cl", "8f", 0.1239, 0.4977, 0.8534], ["Cl", "8f", 0.1801, 0.1886, 0.8527], ["Cl", "8f", 0.1898, 0.1818, 0.3512]], "relaxed_in": "r²SCAN+U+rVV10 (U = 1 eV on V)", "starting_structure": "a calculated one from the Alexandria database"}, "values": {"sites": {"K": {"Vzz_1e21_V_per_m2": -1.09, "asymmetry": 0.2, "isotope": "39K", "quadrupole_coupling_size_MHz": 1.59, "highest_NQR_line_MHz": 0.802}, "Zn": {"Vzz_1e21_V_per_m2": 1.06, "asymmetry": 0.14, "isotope": "67Zn", "quadrupole_coupling_size_MHz": 3.12, "highest_NQR_line_MHz": 0.933}, "V": {"Vzz_1e21_V_per_m2": 6.68, "asymmetry": 0.86, "isotope": "51V", "quadrupole_coupling_size_MHz": 8.4, "highest_NQR_line_MHz": 1.66}, "Cl1": {"Vzz_1e21_V_per_m2": -9.11, "asymmetry": 0.65, "Vzz_axis": "at 88° to its shortest bond (to V)", "isotope": "35Cl", "quadrupole_coupling_size_MHz": 18.0, "highest_NQR_line_MHz": 9.61}, "Cl2": {"Vzz_1e21_V_per_m2": -7.39, "asymmetry": 0.82, "Vzz_axis": "at 88° to its shortest bond (to V)", "isotope": "35Cl", "quadrupole_coupling_size_MHz": 14.6, "highest_NQR_line_MHz": 8.08}, "Cl3": {"Vzz_1e21_V_per_m2": -8.82, "asymmetry": 0.61, "Vzz_axis": "at 89° to its shortest bond (to V)", "isotope": "35Cl", "quadrupole_coupling_size_MHz": 17.4, "highest_NQR_line_MHz": 9.23}}}, "ground_state": {"method": "r²SCAN+U+rVV10", "program": "dft", "energy_above_hull_meV_per_atom": 17, "magnetic_order": "antiferromagnetic"}, "notes_on_the_results": {"notes": ["By Löwdin's projections, Cl1's p orbital along the axis of Vzz holds 1.95 electrons, and the two across it 1.81 each on average; Cl2's p orbital along the axis of Vzz holds 1.93 electrons, and the two across it 1.82 each on average; Cl3's p orbital along the axis of Vzz holds 1.95 electrons, and the two across it 1.82 each on average. These counts move charge from anions to cations, so they compare only between sites with like neighbours, and to about 0.03 electron. In our tests an imbalance of under 0.2 electron followed the gradient poorly.", "Where the asymmetry is near 1, Vzz's sign and axis say little.", "The remaining notes are on the crystal's structure and ground state.", "The crystal's relaxation began in space group P-31c with 18 atoms in the primitive cell, and didn't keep that symmetry.", "The electrons with a U may settle in several states, and this is the lowest that a search found in this cell."]}, "run_times": {"this_property": ["r²SCAN+U+rVV10 single point with electric field gradients (36 atoms, 54 k-points, spin-polarised): 1.7 min on 16 vCPUs (Intel Xeon).", "r²SCAN+U+rVV10 single point (36 atoms, 54 k-points, spin-polarised): 3.3 min on 16 vCPUs (Intel Xeon).", "Together these used 80 vCPU-minutes."]}}